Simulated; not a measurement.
{"formula": "Ti4ZnC3", "space_group": "P6_3/mmc", "property": "optical response and colour of a metal", "method": {"name": "r²SCAN", "program": "dft", "known_error": "In our tests on 21 metals, its reflectance near 633 nm missed the measured one by 4 percentage points in the median, but by 19 to 28 in copper, TiN and AuAl₂, and in an earlier test by 38 in VN."}, "notes": ["The spectrum is that of independent particles, without local fields or spin–orbit coupling. The free electrons' damping isn't calculated, but taken as 0.1 eV. The transitions between bands are smeared by 0.1 eV, and their lifetimes, which would smooth peaks and dips, are left out.", "A reflectance is a flat surface's at normal incidence, and the colour is that of its mirror reflection in daylight. They and ε are means over polarisations. The film is free-standing and has that mean ε, and the sunlight is AM1.5G. The sphere is far smaller than the wavelength, and a value for a range is a mean over photon energy. The dip is the lowest clear local minimum from 390 to 750 nm, and its place is only rough.", "The lowest plasmon is taken as the first energy at which ε₁ rises through zero with an ε₂ under 2, or under 5 if that zero is sharp. The strongest peak of energy loss can lie far higher. Over 8 eV ε₁ often grazes zero, so the plasmon can be many eV wide, and another zero could have counted. Its energy hasn't been tested against measurement."], "structure": {"cell": {"a": 3.069, "c": 23.466}, "sites": [["Ti", "4e", 0, 0, 0.154], ["Ti", "4f", "1/3", "2/3", 0.0513], ["Zn", "2c", "1/3", "2/3", 0.25], ["C", "2a", 0, 0, 0], ["C", "4f", "1/3", "2/3", 0.6088]], "relaxed_in": "r²SCAN", "starting_structure": "a calculated one from the Open Quantum Materials Database"}, "values": {"unscreened_plasma_energy_of_free_electrons_eV": 3.24, "least_unscreened_plasma_energy_over_polarisations_eV": 1.7, "polarisation_of_plasmon_and_onset": "across c", "lowest_plasmon_eV": 12.4, "interband_onset_eV": null, "reflectance_percent": {"450 nm": 47, "550 nm": 44, "633 nm": 42, "650 nm": 41}, "permittivity_at_633_nm": {"ε1": 7.4, "ε2": 13}, "dip_in_reflectance": {"wavelength_nm": 670, "reflectance_percent": 40}, "interband_ε2": {"0.5 eV": 52, "0.75 eV": 46, "1 eV": 42, "1.25 eV": 28, "1.5 eV": 16, "2 eV": 14, "3 eV": 16, "5 eV": 11}, "colour_CIELAB": {"L*": 73, "a*": 0, "b*": -3, "C*": 3}, "sunlight_absorbed_by_an_opaque_piece_percent": 47, "daylight_through_a_10_nm_film_percent": 28, "width_of_hyperbolic_range_eV": 0.0, "absorption_of_a_small_sphere_in_water_um2_per_um3": {"400 to 700 nm": 13, "700 to 1350 nm": 7.1}, "mean_interband_ε2_from_800_to_2500_nm": 37}, "ground_state": {"method": "r²SCAN", "program": "dft", "energy_above_hull_meV_per_atom": 28, "magnetic_order": "none"}, "notes_on_the_results": {"notes": ["The free electrons' plasma energy is 3.24 eV (3.8 across c and 1.7 along c). The plasmon is given for light polarised across c, where the crystal conducts best. That polarisation's ε₁ first rises through zero at 1.59 eV, but with an ε₂ of 12 that is too damped to count as a plasmon. The lowest zero that is sharp, or has little loss, is the plasmon at 12.40 eV.", "Up to 8 eV, the mean ε₂ of the transitions between bands has local peaks of 53 at 0.6 eV, 17 at 2.6 eV and 12 at 5.4 eV. For light polarised across c, the ε₂ of the transitions between bands is already over 1 at 0.3 eV, the lowest energy that is looked at, so no onset is given. A clear window, in which it stays under 1 just above the plasmon, is looked for only where the plasmon lies under 5 eV.", "At 633 nm, depending on the polarisation, it reflects 41% across c and 43% along c, a contrast of 2 points.", "Between 0.5 and 5 eV, a small sphere of it in water absorbs with its most prominent peak at 4.64 eV, where its cross-section for each volume is 48 μm² per μm³ and ε is −0.11 + 7.7i for the polarisation that absorbs most. The sphere's plasmon needs ε₁ near −3.5 and a small ε₂.", "From 3.42 eV to 4.64 eV, ε₁ is negative for one polarisation and positive for another, and that is the widest of several such stretches. But to count as hyperbolic it has to be larger in size than ε₂ in both, and no such range is 0.05 eV wide. Within that stretch it comes nearest at 3.67 eV, where ε is −2.2 + 12i across c and 1.7 + 9.3i along c."]}, "run_times": {"this_property": ["r²SCAN single point with independent-particle optics (16 atoms, 392 k-points, 176 bands, k·p interpolation between the k-points): 2.2 min on 4 vCPUs (AMD EPYC)."]}}